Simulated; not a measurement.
{"property": "adsorption energy", "adsorbate": "ZrCp(NMe2)3", "adsorbate_name": "(cyclopentadienyl)tris(dimethylamido)zirconium", "adsorbate_formula": "C11H23N3Zr", "surface": "bare RuAl(110)", "series": ["Adsorption of compounds of Zr on bare RuAl(110), changing the ligands", "Adsorption of ZrCp(NMe2)3 on bare silicides and aluminides, changing the compound"], "definition": "The energy of the slab with one adsorbate, less those of the relaxed clean slab and the free adsorbate, so that a negative one means binding. It has no zero-point, thermal or spin–orbit term.", "method": "Plane-wave PAW DFT, with a dipole correction and Gaussian smearing of 0.2 eV, extrapolated to none. r²SCAN+rVV10 relaxed the slabs at a cutoff of 570 eV with a shifted 2×2 mesh, and their energies are single points with a Γ-centred 3×3 mesh. rev-vdW-DF2 and vdW-DF2 each relaxed the lowest structure and its references again, with no search of its own (so a looser form may be lower in it) and with the slab scaled to its own lattice, at 510 eV (570 for vdW-DF2). The free adsorbate is in a box, at Γ with 0.01 eV of smearing, relaxed from a conformer that the learned potential OrbMol chose. The DFT code's cutoffs are the middle of a smooth edge, and its single points have its search for lower electronic states. The slab's runs have no spin, though r²SCAN+rVV10 would lower the clean one's free energy at this smearing by 0.04 eV by making it magnetic, which is probably an artefact.", "slab": "The slab was cut from the bulk crystal, with 4 atomic layers. The lowest 2 are held at the bulk's places. Its cell has 32 Ru and 32 Al, and one adsorbate on one side, which is 1.00 per nm².", "search": "The learned potential PET-MAD with D3 and another learned potential proposed poses from 240 starts and 48 further moves. DFT took a few steps in 15 trials, and went on to relax 4. The search was for the whole molecule, and didn't look for its reactions, whose products may lie much lower. Whichever whole structure was lowest was relaxed further, with a tolerance of 0.005 eV/Å. DFT also started from the structure that was found for HfCp(NMe2)3 on the same slab, with its metal replaced. A further search with PET-MAD, from 80 more starts, let the molecule's ligands slip on its metal, and DFT's trials include its best whole poses. Starts were put in contact, so a barrier may lie between the gas and a structure here.", "known_errors": "Against 16 measured energies of NH₃ and small organic molecules on Cu, Ag, Au and Pt, r²SCAN+rVV10 failed our check. It missed them by 0.22 eV on average (31% of their mean), always binding too strongly, and changes between like cases by 0.22 eV (42%). The other methods' errors in the energies were 11% in rev-vdW-DF2, 34% in vdW-DF2 and 55% in RPBE (4 cases). None of those adsorbates had Zr. Against the RPA on its own structures, on Cu, Ru, Mo and TiN, r²SCAN+rVV10 bound molecules more strongly by 0.42 eV on average (44%, in 38 cases), and atoms and radicals by 0.45 eV (12%, in 17). rev-vdW-DF2 did so by 21% and 13%. In 70 random cases, two searches that were at least as thorough as this one differed by over 0.05 eV in five (by up to 1.2 eV, or about 50%), and in a sixth only one of them found a minimum with the molecule whole. So a lower structure is missed in a few per cent or more. In 25 cases, 1.3 to 2 times the area moved the energy by 0.02 eV on average (1%), and 0.19 at most. On ten metallic faces two more held layers moved CO's and O's energies by 0.06 eV on average (2%), and by 0.13 at most.", "notes": ["A ligand has slipped or loosened, so that 1 of the molecule's 5 Zr–C bonds are still near a normal length."], "doubts": ["Some of these results are doubtful; see the notes after them."], "adsorption_energy_eV": {"r²SCAN+rVV10": -3.15, "rev-vdW-DF2": -2.8, "vdW-DF2": -0.59}, "agreement": "The 3 functionals agree on the sign. They span 2.56 eV, or 81% of r²SCAN+rVV10's value.", "in_r²SCAN+rVV10": {"geometry": {"about": "A bond here is a distance within 0.4 Å of the sum of two covalent radii, or 0.3 Å with H.", "binding": "Its Zr is bonded to 1 Al and 1 Ru of the surface; 4 of its C are each bonded to 1 Ru of the surface; 2 of its N are each bonded to 1 Ru of the surface; 1 of its H is bonded to 1 Ru of the surface. Within the adsorbate 4 Zr–C bonds opened and 1 Zr–H bond formed.", "bonds_to_the_surface": {"adsorbate Zr (which had bonds to 5 C and 3 N) to surface Ru": {"ang": [2.85], "bond_index_ICOBI": [0.36]}, "adsorbate C (which had bonds to 2 C, 1 H and 1 Zr) to surface Ru": {"ang": [2.17, 2.17, 2.23, 2.24], "bond_index_ICOBI": [0.47, 0.47, 0.38, 0.37]}, "adsorbate Zr (which had bonds to 5 C and 3 N) to surface Al": {"ang": [2.93], "bond_index_ICOBI": [0.17]}, "adsorbate N (which had bonds to 2 C and 1 Zr) to surface Ru": {"ang": [2.22, 2.24], "bond_index_ICOBI": [0.34, 0.34]}, "adsorbate H (which had bonds to 1 C) to surface Ru": {"ang": [2.05], "bond_index_ICOBI": [0.06]}}, "height_of_its_lowest_C_over_the_outermost_Al_and_Ru_ang": 2.01, "its_most_changed_bonds_free_and_adsorbed_ang": {"Zr–C": [[2.536, 4.634], [2.567, 4.66], [2.585, 3.463], [2.561, 3.407]], "Zr–N": [[2.061, 2.173], [2.061, 2.15], [2.073, 2.12]], "C–C": [[1.409, 1.514], [1.418, 1.512], [1.414, 1.487], [1.411, 1.438]]}, "largest_move_in_the_slab_but_for_H_ang": {"Ru": 0.27}, "shortest_distance_to_its_periodic_images_ang": 1.91}, "parts_of_the_energy_eV": {"straining_the_slab": 0.55, "straining_the_adsorbate": 4.52, "between_its_periodic_images_without_the_slab": -0.04, "joining_the_two_in_those_shapes": -8.18}, "rVV10's_term_within_the_whole_eV": -1.39, "bader_charges_e": {"net_on_the_adsorbate's_atoms": -0.8, "at_its_closest_bonds_before_and_after": {"adsorbate Zr (which had bonds to 5 C and 3 N)": [2.31, 2.15], "surface Al": [1.72, 1.88], "adsorbate C (which had bonds to 2 C, 1 H and 1 Zr)": [-0.15, -0.13], "adsorbate N (which had bonds to 2 C and 1 Zr)": [-1.24, -1.18]}}, "dipole_of_the_free_adsorbate_debye": 0.41, "work_function_clean_and_covered_eV": [4.82, 3.39], "d_band_centre_of_the_clean_site_from_the_fermi_level_eV": {"Ru": -0.92}, "other_relaxed_structures": [{"binding": "2 of its N are each bonded to 1 Ru of the surface; 2 of its H are each bonded to 1 Ru of the surface; 1 of its N is bonded to 1 Al of the surface.", "closest_bonds": ["adsorbate N (which had bonds to 2 C and 1 Zr) to surface Ru, 2.21 Å", "adsorbate N (which had bonds to 2 C and 1 Zr) to surface Ru, 2.21 Å"], "energy_from_the_same_zero_eV": -3.02}, {"binding": "3 of its H are each bonded to 1 Ru of the surface; 1 of its C is bonded to 1 Ru of the surface; 2 of its N are each bonded to 1 Ru of the surface; its Zr is bonded to 1 Al of the surface.", "closest_bonds": ["adsorbate H (which had bonds to 1 C) to surface Ru, 1.72 Å", "adsorbate C (which had bonds to 2 C, 1 H and 1 Zr) to surface Ru, 2.24 Å"], "energy_from_the_same_zero_eV": -2.55}], "structure": {"about": "In Å, from the slab's nearest atom, with z along the outward normal.", "cell_ang": [[11.907, 0.0, 0.0], [-5.954, 8.42, 0.0], [0.0, 0.0, 30.0]], "adsorbate": ["Zr -4.34 0.46 2.53", "C -4.46 2.76 2.40", "C -5.67 3.63 2.12", "C -5.24 4.99 1.99", "C -3.76 5.02 1.99", "C -3.28 3.67 2.14", "H -4.49 2.54 3.50", "H -6.60 3.40 2.63", "H -5.79 5.82 2.43", "H -3.25 5.87 2.43", "H -2.35 3.47 2.66", "C -6.35 -1.96 2.84", "N -6.23 -0.57 2.39", "C -7.33 0.20 2.98", "H -6.29 -2.02 3.94", "H -7.30 -2.40 2.54", "H -5.57 -2.59 2.41", "H -7.15 1.27 2.87", "H -8.28 -0.02 2.46", "H -7.45 -0.03 4.04", "C -3.15 1.07 5.14", "N -4.30 0.35 4.65", "C -5.03 -0.22 5.76", "H -2.59 1.54 4.32", "H -3.43 1.88 5.83", "H -2.44 0.42 5.67", "H -5.34 0.55 6.48", "H -5.93 -0.74 5.42", "H -4.42 -0.95 6.32", "C -1.08 0.06 2.64", "N -2.39 -0.47 2.29", "C -2.56 -1.80 2.89", "H -0.26 -0.38 2.00", "H -1.04 1.14 2.55", "H -0.79 -0.22 3.67", "H -3.61 -2.12 2.82", "H -2.29 -1.78 3.95", "H -1.99 -2.58 2.37"], "nearest_atoms_of_the_slab": ["Ru 0.00 0.00 0.00", "Ru -5.98 4.18 0.05", "Ru -2.95 4.21 0.06", "Ru -2.87 -0.10 0.16", "Ru -5.97 -0.12 0.21", "Al -4.45 2.04 0.07", "Al -4.47 6.30 -0.08", "Ru -8.91 -0.01 -0.07", "Al -1.45 -2.18 -0.16", "Al -7.44 -2.16 -0.13", "Al -4.43 -2.14 -0.11", "Al -1.52 2.11 -0.07", "Ru -5.92 -4.25 -0.08", "Al -7.38 2.05 -0.04", "Ru -2.96 -4.27 -0.08", "Al 1.50 2.07 -0.03"]}}, "as_the_other_functionals_relaxed_it": {"rev-vdW-DF2": {"lattice_longer_by_percent": 0.5, "binding": "Its Zr is bonded to 1 Al and 2 Ru of the surface; 4 of its C are each bonded to 1 Ru of the surface; 2 of its N are each bonded to 1 Ru of the surface. Within the adsorbate 4 Zr–C bonds opened and 1 Zr–H bond formed.", "bond_from_its_Zr_to_Ru_ang": 2.87}, "vdW-DF2": {"lattice_longer_by_percent": 2.7, "binding": "4 of its C are each bonded to 1 Ru of the surface; 2 of its N are each bonded to 1 Ru of the surface; its Zr is bonded to 1 Al of the surface. Within the adsorbate 4 Zr–C bonds opened.", "bond_from_its_C_to_Ru_ang": 2.39}}, "orbital_levels_from_the_vacuum_eV": {"about": "An empty level within 1.2 eV of the vacuum is left out.", "r²SCAN+rVV10": {"free_adsorbate": {"highest_filled": -4.51}}}, "notes_on_the_results": {"doubts": ["It counts as whole, but has 4 Zr–C bonds stretched by over 18%, and so has gone part of the way to a reaction."]}, "runs_below": "They are those on the slab with its adsorbate, and any that ran out of memory. The references' had like inputs, and are left out with their warnings. The first steps were stopped after six on purpose, which the DFT code can call a failure.", "run_times": ["run in the DFT code that needed more memory: 65 s on 8 vCPUs (AMD EPYC).", "relaxations with a learned potential, and not DFT (102 atoms): 56 s on one shared H100.", "search for poses with the learned potential PET-MAD-S 1.6.0 and D3, 2 runs (102 atoms): 1,006 to 1,840 s each on 16 vCPUs (AMD EPYC, Intel Xeon).", "r²SCAN+rVV10 first steps from several poses in the DFT code, 4 runs (102 atoms): 302 to 913 s each on 8 vCPUs (AMD EPYC, Intel Xeon).", "r²SCAN+rVV10 relaxation, 5 runs (102 atoms): 183 to 416 s each on 8 vCPUs (AMD EPYC, AMD EPYC 9755, Intel Xeon).", "r²SCAN+rVV10 single point, 3 runs (102 atoms): 252 to 918 s each on 8 vCPUs (AMD EPYC, AMD EPYC 9755).", "rev-vdW-DF2 relaxation (102 atoms): 722 s on 8 vCPUs (AMD EPYC 9755).", "rev-vdW-DF2 single point (102 atoms): 206 s on 8 vCPUs (AMD EPYC 9755).", "vdW-DF2 relaxation (102 atoms): 726 s on 8 vCPUs (AMD EPYC 9755).", "vdW-DF2 single point (102 atoms): 202 s on 8 vCPUs (AMD EPYC 9755)."]}